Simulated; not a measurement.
{"formula": "Ba3Zn3(TeO6)(PO4)2", "space_group": "P321", "property": "orbital make-up of the electronic states", "method": {"name": "r²SCAN, with Löwdin's projections of the states", "program": "our DFT code", "known_error": "In our tests on 61 crystals, our DFT code and VASP agreed within 0.05 eV on a centre and 1 point on a share nine times in ten, but another choice of orbitals often changes a share by 10 to 60% of itself, and typically moves a centre by 0.1 eV, or by 0.3 for an early metal's d and 0.7 for a metal's p."}, "notes": ["Our DFT code projects the states on free atoms' orbitals, made orthogonal by Löwdin's method, and our own script averages over energy, so counts and shares are approximate.", "A shell's centre is the mean energy of the middle 80% of its filled states, over all its element's atoms, and its marks are the means around their 10% and 90% points. Its count includes its share of the bonds, so a formally empty shell has one too.", "What a shell has below the lowest energy that is counted, as in the 2s bands of N, O and F, is left out, so its count can be short.", "In our tests against measurement (in arXiv:1505.05245 and arXiv:2007.11150), r²SCAN put the d states of Zn and Cd 1.6 to 3.2 eV too high.", "Energies are from the valence-band top, and states are counted down to −12 eV, or −17 for Ba 5p, Zn 3d and Te 5s. A shell may have gaps between its marks, so its centre is a mean and needn't be a level. Weight in a distant band can pull a mark far out, and the centre too.", "The shares of the highest filled and the lowest empty state are means over any states that are degenerate with them. Those within 0.3 eV can differ, since a flatter band nearby can outweigh that state.", "The empty d shell of Ba is projected on for the shares, and not for the counts.", "The d shell of Ba is wide enough to take in part of the neighbours' states, so its weight in the filled states can be too high.", "These states are calculated without spin–orbit coupling, which would split Ba 5p and Te 5p.", "The remaining notes are on the crystal's structure and ground state.", "The gap in r²SCAN is typically 20 to 30% too narrow, by our tests."], "caution": "Some of these results are doubtful; see the notes after them.", "values": {"filled_shells": {"Ba 5p": {"electrons_per_atom": 5.9, "centre_eV": -10.63, "lower_mark_eV": -10.8, "upper_mark_eV": -9.4}, "Zn 3d": {"electrons_per_atom": 9.9, "centre_eV": -4.17, "lower_mark_eV": -5.3, "upper_mark_eV": -2.0}, "P 3p": {"electrons_per_atom": 1.1, "centre_eV": -5.43, "lower_mark_eV": -6.2, "upper_mark_eV": -3.2}, "Te 5s": {"electrons_per_atom": 0.7, "centre_eV": -9.09, "lower_mark_eV": -9.9, "upper_mark_eV": -7.2}, "Te 5p": {"electrons_per_atom": 1.2, "centre_eV": -5.01, "lower_mark_eV": -6.1, "upper_mark_eV": -2.8}, "O 2p": {"electrons_per_atom": 5.2, "centre_eV": -2.76, "lower_mark_eV": -6.4, "upper_mark_eV": -0.7}}, "shares_within_0.3_eV_of_the_valence_band_top_percent": {"O 2p": 86, "Zn 3d": 11, "Ba 5d": 1, "the rest": 2}, "shares_within_0.3_eV_of_the_conduction_band_bottom_percent": {"O 2p": 23, "Te 5s": 14, "Ba 5d": 4, "the rest": 58}, "shares_of_the_highest_filled_state_percent": {"O 2p": 84, "Zn 3d": 13, "Ba 5d": 1, "the rest": 3}, "shares_of_the_lowest_empty_state_percent": {"O 2p": 19, "Te 5s": 12, "Ba 5d": 3, "the rest": 65}}, "structure": {"cell": {"a": 8.485, "c": 5.296}, "sites": [["Ba", "3e", 0.438, 0, 0], ["Zn", "3f", 0.7656, 0, 0.5], ["P", "2d", "1/3", "2/3", 0.5351], ["Te", "1a", 0, 0, 0], ["O", "2d", "1/3", "2/3", 0.2464], ["O", "6g", 0.0983, 0.2164, 0.207], ["O", "6g", 0.188, 0.7072, 0.645]], "relaxed_in": "r²SCAN", "starting_structure": "a measured one from the Crystallography Open Database"}, "ground_state": {"method": "r²SCAN", "program": "our DFT code", "energy_above_hull_meV_per_atom": 0, "magnetic_order": "none"}, "notes_on_the_results": {"notes": ["The highest energy at which Ba 5p holds most of the states is −10.46 eV, and the next band begins 1.05 eV above that.", "The rest of the states lies in shells that aren't named, such as most elements' outer s, or in no orbital, as between the atoms. At the conduction-band bottom it is so large that the named shells are a poor description. Most metals' empty p shells aren't projected on, so their neighbours' counts and shares take in part of that weight."]}, "run_times": {"this_property": ["Our DFT code, r²SCAN single point with density of states, 2 runs (23 atoms, 80 k-points, 704-point k-mesh for the density of states): 57 to 84 s each on 16 vCPUs (AMD EPYC).", "Of these, the runs added for the analysis of the shells used 22 vCPU-minutes.", "Of these, the runs added for the analysis of the band edges used 15 vCPU-minutes."]}}